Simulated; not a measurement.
{"fragment": "CHNH", "formula": "CH2N", "face": "D0₂₃-ZrAl₃(110)", "about": "Part of a network of reactions for the thermal atomic layer deposition of ZrAl3 on itself. The slab was cut from the crystal at rev-vdW-DF2's lattice (a = 4.007, c = 17.296 Å), and is 8.6 Å thick, with its lowest 57% of atoms held and Al outermost. In rev-vdW-DF2 it had the lowest surface energy of 26 endings of 5 low-index faces that aren't polar, each in its smallest cell, at chemical potentials midway between those of the film's equilibria with its two neighbouring solids. In rev-vdW-DF2's tests of this slab with Cl, CO and an adatom, a finer k-mesh than the energies' moved an energy of adsorption by up to 0.03 eV (1.9%), a wider cell (where the site was the same) by 0.01 eV (0.7%), and more held layers by 0.05 eV (3.6%), where the percentages are of those energies' mean size. The film is taken to be this form of the crystal, though it may grow in another, or be amorphous.", "method": "Plane-wave PAW DFT. rev-vdW-DF2 made the structures and vibrations, from starts that learned potentials proposed, and r²SCAN+rVV10, optB88-vdW and RPBE are single points on those structures. optB88-vdW is close kin to rev-vdW-DF2, so their agreement shows little, and RPBE has no dispersion, so it binds large fragments too weakly. A star marks what is adsorbed. Each fragment is alone in its cell on a clean face, where a film that grows is crowded and rough. Energies are electronic, with no zero-point energy unless they say so. The slab is Al66Zr18, with its lowest 48 atoms held, in a cell of 1.47 nm² by 25 Å, with a dipole correction. Its k-mesh is 2×2 shifted for structures and 3×3 shifted for energies, which are extrapolated from a Gaussian smearing of 0.2 eV. Each energy had a search for lower electronic states. rev-vdW-DF2's also tested for a magnet, and the other methods have spin only where it found one. Free molecules and solids were relaxed in rev-vdW-DF2 too, in cells and meshes of their own, and each method has one cutoff for them and the slab. Atoms count as bonded within 1.22 times the sum of their covalent radii plus 0.1 Å, and hollows of different stacking aren't told apart. Wavenumbers are with the slab held still, so by the reduced mass the stretch of a bond to one of its atoms is too low, by up to about half where that atom is much the lighter.", "search": "The learned potential PET-MAD relaxed 40 starts, which were made by docking it at random sites. It then tried 16 changes to the lowest. Another learned potential relaxed 96 more starts. DFT relaxed 5 of the proposed structures.", "known_errors": ["Against 9 binding energies of H, O and small molecules on Ru, Rh and Ir, derived from measurements, the mean absolute error was 0.33 eV (29% of the mean size) in rev-vdW-DF2, 0.49 (43%) in r²SCAN+rVV10, 0.33 (29%) in optB88-vdW and 0.29 (25%) in RPBE. In rev-vdW-DF2, all of them were too strong. RPBE's error is mostly that of NH₃ and two alkanes, which it binds too weakly or not at all. In rev-vdW-DF2, 7 differences between them of over 0.2 eV (0.61 on average) were 25% off, and 100% had the right sign. So rev-vdW-DF2 missed our pass mark (0.2 eV and 25%, with differences under 50% off and 85% right in sign). Trends between faces are barely tested. No measured case had a halogen, a precursor or a large ligand, or was on Mo or a compound.", "A random 75 early fragments were searched again, about three times as hard and from another seed. In rev-vdW-DF2 that found a state over 0.1 eV lower (3% of a mean formation energy) in 6 of them, by at most 0.8 eV. The larger ones among them had had about 50 to 65 starts on PET-MAD, where later ones have 112."], "formation_energy_eV": {"reaction": "CH4(g) + NH3(g) → CHNH* + 2.5 H2(g)", "rev-vdW-DF2": 0.92, "r²SCAN+rVV10": 1.16, "optB88-vdW": 0.86, "RPBE": 1.7, "range": "0.84 eV, 72% of their mean size (0.30 eV without RPBE)", "signs": "agree"}, "in_rev-vdW-DF2": {"bonded": "C to 1 Al and 1 Zr; N to 1 Al and 1 Zr", "bonds_to_the_slab_Å": {"C1–Al(s)": [1.96], "C1–Zr(s)": [2.56], "N3–Al(s)": [1.91], "N3–Zr(s)": [2.5]}, "own_bonds_Å": {"C1–H2": 1.1, "C1–N3": 1.37, "N3–H4": 1.03}, "bader_charge_e": -1.49, "bader_charges_e": {"C1": -0.4, "H2": 0.02, "N3": -1.46, "H4": 0.35}, "work_function_eV": {"clean": 4.21, "with_it": 4.06}, "d_band_centre_of_the_bonded_atoms_when_clean_eV": 1.24, "largest_move_of_a_slab_atom_Å": 0.29, "wavenumbers_cm-1": "223 282 376 438 547 661 792 1098 1185 1306 2992 3307", "poses_and_their_eV_above_it_on_the_structures_mesh": [["C to 1 Al and 1 Zr; N to 1 Al and 1 Zr", 0.0], ["C to 1 Al; N to 1 Al", 0.06], ["C to 2 Al and 1 Zr; N to 2 Al and 1 Zr", 0.23], ["C to 1 Al and 1 Zr; N to 1 Al and 1 Zr", 0.35], ["C to 2 Al and 1 Zr; N to 1 Al and 1 Zr", 0.42]], "structure_Å": "C1 0.00 0.00 1.01; H2 0.23 -0.86 1.66; N3 0.95 0.99 0.96; H4 1.83 0.83 1.47; Zr(s) 1.03 0.00 -1.33; Al(s) -1.68 0.44 0.11; Al(s) 0.52 2.64 0.09"}, "run_times": ["a search for a fragment's poses with the learned potential PET-MAD (88 atoms): 241 s on 16 vCPUs (Intel Xeon).", "relaxations with a learned potential, and not DFT (88 atoms): 14 s on one shared H100.", "rev-vdW-DF2 relaxation of a slab, 6 runs (84 to 88 atoms): 34 to 103 s each on 16 vCPUs (AMD EPYC, Intel Xeon).", "rev-vdW-DF2 single point on a slab, with a search for lower electronic states, 4 runs (84 to 88 atoms): 63 to 446 s each on 16 vCPUs (AMD EPYC, Intel Xeon).", "r²SCAN+rVV10 single point on a slab, with a search for lower electronic states, 2 runs (84 to 88 atoms): 99 to 133 s each on 16 vCPUs (AMD EPYC).", "optB88-vdW single point on a slab, with a search for lower electronic states, 2 runs (84 to 88 atoms): 56 to 58 s each on 16 vCPUs (AMD EPYC).", "RPBE single point on a slab, with a search for lower electronic states, 2 runs (84 to 88 atoms): 31 to 63 s each on 16 vCPUs (AMD EPYC, Intel Xeon).", "rev-vdW-DF2 force constants of an adsorbate by finite differences in the DFT code (88 atoms): 318 s on 16 vCPUs (AMD EPYC)."]}